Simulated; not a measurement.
{"formula": "Ca3Pd4Ge4", "space_group": "Immm", "property": "relaxed structure and formation energy", "method": {"name": "r²SCAN", "program": "dft", "known_error": "On alloys and other crystals with few anions or none in our tests, it missed measured formation enthalpies by 0.05 eV per atom and volumes by 1.5% on average."}, "notes": ["A learned potential took the relaxation's first steps, and DFT finished it. No distortion of lower symmetry was looked for, except any that an order of spins or orbitals brings, so the crystal may be unstable against one.", "The hull is built from a list of measured and predicted phases of these elements, in the same method. Most of those were relaxed by a learned potential and then loosely by DFT, which in a few left the potential's cell as it was.", "In our tests the cohesive energies of 22 transition metals missed by 0.4 eV per atom on average, and a compound carries its elements' errors in proportion.", "The states at the Fermi level are averaged over about 0.1 eV.", "A label such as Ca1 counts that element's sites, in the structure's order.", "Our list of phases has no other structure of this formula, so none was compared."], "structure": {"cell": {"a": 4.249, "b": 4.286, "c": 24.6}, "sites": [["Ca", "2a", 0, 0, 0], ["Ca", "4j", 0.5, 0, 0.3551], ["Pd", "4i", 0, 0, 0.249], ["Pd", "4j", 0.5, 0, 0.0978], ["Ge", "4i", 0, 0, 0.4511], ["Ge", "4j", 0.5, 0, 0.1968]], "relaxed_in": "r²SCAN", "before_relaxation": {"source": "a calculated one from the Open Quantum Materials Database", "space_group": "Immm", "cell": {"a": 4.275, "b": 4.327, "c": 24.863}, "sites": [["Ca", "2a", 0, 0, 0], ["Ca", "4j", 0.5, 0, 0.3542], ["Pd", "4i", 0, 0, 0.2491], ["Pd", "4j", 0.5, 0, 0.0976], ["Ge", "4i", 0, 0, 0.451], ["Ge", "4j", 0.5, 0, 0.1965]]}}, "values": {"formation_energy_eV_per_atom": -0.777, "energy_above_hull_meV_per_atom": 27, "cohesive_energy_eV_per_atom": 4.25, "band_gap_eV": 0.0, "states_at_fermi_level_per_eV_per_atom": 0.41, "unenhanced_sommerfeld_coefficient_mJ_per_K2_per_mol_of_atoms": 0.96, "density_g_per_cm3": 6.2, "volume_Å3_per_atom": 20.37, "magnetic_order": "none", "dimensions_of_bonding": 3, "is_polar": false, "nearest_neighbours_Å": {"Ge–Ge": 2.41, "Pd–Ge": 2.44, "Ca–Ge": 3.18, "Ca–Pd": 3.21}, "neighbours": {"Ca1": "4 Pd at 3.21 Å and 8 Ge at 3.25 Å", "Ca2": "6 Ge (2 at 3.18 and 4 at 3.28 Å) and 8 Pd (4 at 3.23, 2 at 3.34 and 2 at 3.36 Å) [1 more Ge at 3.89 Å]", "Pd1": "4 Ge (2 at 2.48 and 2 at 2.52 Å), 4 Pd at 3.02 Å and 4 Ca (2 at 3.34 and 2 at 3.36 Å)", "Pd2": "3 Ge (1 at 2.44 and 2 at 2.46 Å) and 6 Ca (2 at 3.21 and 4 at 3.23 Å)", "Ge1": "1 Ge at 2.41 Å, 2 Pd at 2.46 Å and 6 Ca (2 at 3.18 and 4 at 3.25 Å)", "Ge2": "5 Pd (1 at 2.44, 2 at 2.48 and 2 at 2.52 Å) and 4 Ca at 3.28 Å [1 more Ca at 3.89 Å]"}, "lowest_mixture_of_other_formulas": [{"formula": "Ca5Pd6Ge6", "space_group": "Im-3m", "share_of_atoms": 0.773, "formation_energy_eV_per_atom": -0.825, "structure_is_from": "the Materials Project"}, {"formula": "CaPd2Ge2", "space_group": "I4/mmm", "share_of_atoms": 0.227, "formation_energy_eV_per_atom": -0.729, "structure_is_from": "the Materials Project"}], "energy_above_that_mixture_meV_per_atom": 27}, "notes_on_the_results": {"notes": ["The formation energy is relative to fcc Ca, fcc Pd (ferromagnetic in r²SCAN, unlike the real metal; the moments lower it by about 10 meV per atom) and diamond Ge.", "The relaxed crystal is itself among the listed phases, one from OQMD.", "No lower state came from starting with parallel or opposed spins."]}, "run_times": {"relaxation_and_ground_state": ["The learned potential PET-MAD, first guess at the structure, which DFT may not use (11 atoms): 11 s on 4 vCPUs (AMD EPYC).", "r²SCAN single point, 10 runs (11 atoms): from 8 s (144 k-points, light settings) to 2.6 min (144 k-points, spin-polarised, light settings) on 4 vCPUs, summing to 9.5 min.", "r²SCAN single point, 2 runs (22 atoms, spin-polarised, light settings): 26 s (72 k-points) and 43 s (100 k-points) on 16 vCPUs (AMD EPYC).", "r²SCAN relaxation (11 atoms, 200 k-points, 5 steps): 27 s on 16 vCPUs (AMD EPYC).", "r²SCAN single point with band energies (11 atoms, 200 k-points, bands at 174 k-points): 22 s on 16 vCPUs (Intel Xeon).", "Together these used 70 vCPU-minutes."]}}